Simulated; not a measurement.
{"step": "SiH3N(CH3)2* → N(CH3)2* + SiH3*", "face": "δ-Ni₂Si(100)", "about": "Part of a network of reactions for the thermal atomic layer deposition of Ni2Si on itself. The slab was cut from the crystal at rev-vdW-DF2's lattice (a = 5.016, b = 3.715, c = 7.040 Å), and is 6.9 Å thick, with its lowest 44% of atoms held and Ni outermost. In rev-vdW-DF2 it had the lowest surface energy, by only 1 to 3%, of 57 endings of 9 low-index faces that aren't polar, each in its smallest cell, at chemical potentials midway between those of the film's equilibria with its two neighbouring solids. In rev-vdW-DF2's tests of this slab with Cl, CO and an adatom, a finer k-mesh than the energies' moved an energy of adsorption by up to 0.007 eV (0.5%), a wider cell (where the site was the same) by 0.009 eV (0.7%), and more held layers by 0.07 eV (5.0%), where the percentages are of those energies' mean size. The film is taken to be this form of the crystal, though it may grow in another, or be amorphous.", "method": "Plane-wave PAW DFT in our DFT code. rev-vdW-DF2 made the structures and vibrations, from starts that learned potentials proposed, and r²SCAN+rVV10, optB88-vdW and RPBE are single points on those structures. optB88-vdW is close kin to rev-vdW-DF2, so their agreement shows little, and RPBE has no dispersion, so it binds large fragments too weakly. A star marks what is adsorbed. Each fragment is alone in its cell on a clean face, where a film that grows is crowded and rough. Energies are electronic, with no zero-point energy unless they say so. The slab is Ni48Si24, with its lowest 32 atoms held, in a cell of 1.05 nm² by 22.5 Å, with a dipole correction. Its k-mesh is 2×2 shifted for structures and 3×3 for energies, which are extrapolated from a Gaussian smearing of 0.2 eV. Each energy had a search for lower electronic states. rev-vdW-DF2's also tested for a magnet, and the other methods have spin only where it found one. Wavenumbers are with the slab held still, so by the reduced mass the stretch of a bond to one of its atoms is too low, by up to about half where that atom is much the lighter. Reactants and products are each at their lowest found, and apart, from runs that aren't among those timed here. For a metal complex that any cycle doses, a whole silane, H2, O2, O3 and N2O, that is only among the forms in which it lands from the gas. Free molecules and solids were relaxed in rev-vdW-DF2 too, in cells and meshes of their own, and each method has one cutoff for them and the slab. Atoms count as bonded within 1.22 times the sum of their covalent radii plus 0.1 Å, and hollows of different stacking aren't told apart.", "search": "The learned potential PET-MAD began 18 scans and 40 guesses with the bonds half made, and refined the lowest, which it also tried at 24 other places. Another learned potential climbed from 32 copies of the lowest tops. DFT tried 3 of the lowest paths, and a lower one may exist. Moves between sites and conformers are taken to be faster than the step. One calculator jumped between all these structures, which is the likely cause of any warning on its trajectory's energy.", "known_errors": ["Against 15 barriers of small molecules on Ru, Rh, Ir and NiAl, derived from measurements (three are those of functionals that match molecular beams, one of them RPBE), the mean absolute error was 0.41 eV (46% of the mean size) in rev-vdW-DF2, 0.50 (55%) in r²SCAN+rVV10, 0.35 (39%) in optB88-vdW and 0.16 (18%) in RPBE. On average rev-vdW-DF2 put the 7 from the gas 0.56 eV (77%) too low, the 5 splittings on the surface 0.29 eV (31%) too low and the 3 recombinations 0.28 eV (22%) too high. In rev-vdW-DF2, 29 differences between them of over 0.2 eV (0.87 on average) were 58% off, and 86% had the right sign. So rev-vdW-DF2 missed our pass mark (0.2 eV and 25%, with differences under 50% off and 85% right in sign). RPBE met it. Trends between faces are barely tested. No measured case had a halogen, a precursor or a large ligand, or was on Mo or a silicide.", "A random 162 steps were searched again on PET-MAD alone, about three times as hard and from another seed. In rev-vdW-DF2 its top was over 0.1 eV lower (about 14% of a typical barrier) in 24, and that much higher in 11. Only 10 of the lower ones were converged saddles that lead to the products, and those were at most 0.5 eV lower.", "As a test of the program alone, VASP made r²SCAN+rVV10 single points on the same structures for 1099 steps of smaller fragments without spin. Its barriers differed from our DFT code's by a mean 0.004 eV (0.6% of their mean size), and by at most 0.03."], "outcome": "The top is a saddle that was converged on DFT's forces, with a negative curvature along its mode. DFT relaxations from its two sides gave the structures before and after it. Those could stop at 0.05 eV/Å, so either may be a shelf and no true minimum.", "top_above_the_reactants_eV": {"rev-vdW-DF2": 0.89, "r²SCAN+rVV10": 0.93, "optB88-vdW": 0.89, "RPBE": 1.05, "range": "0.16 eV, 17% of their mean size (0.04 eV without RPBE)"}, "top_above_the_free_molecule_eV": {"rev-vdW-DF2": -1.37, "r²SCAN+rVV10": -1.62, "optB88-vdW": -1.27, "RPBE": -0.09, "range": "1.53 eV, 141% of their mean size (0.35 eV without RPBE)", "signs": "agree"}, "reaction_energy_eV": {"rev-vdW-DF2": -0.28, "r²SCAN+rVV10": -0.41, "optB88-vdW": -0.17, "RPBE": -0.08, "range": "0.33 eV, 140% of their mean size (0.24 eV without RPBE)", "signs": "agree"}, "rates": {"about": "By transition-state theory, at kT/h over the highest in free energy of the top and the two sides, with no tunnelling, diffusion or count of equivalent paths. Where two fragments meet, a constant is per site, and is to be multiplied by both coverages. The adsorbate's atoms vibrate harmonically on a rigid slab, with imaginary modes and those under 50 cm⁻¹ raised to that, which understates the entropy of what is loosely bound.", "°C": [200, 300, 400], "forward": {"rev-vdW-DF2_zero_point_change_to_the_top_eV": 0.0, "rev-vdW-DF2_prefactor_over_the_top_at_300_°C_per_s": "8.7e+12", "log10_rate_constant_per_s": {"rev-vdW-DF2": [3.4, 5.1, 6.3], "r²SCAN+rVV10": [3.0, 4.7, 6.0], "optB88-vdW": [3.4, 5.1, 6.3], "RPBE": [1.7, 3.7, 5.1], "range": [1.7, 1.4, 1.2], "range_without_RPBE": [0.4, 0.4, 0.3]}}, "backward": {"rev-vdW-DF2_zero_point_change_to_the_top_eV": 0.0, "rev-vdW-DF2_prefactor_over_the_top_at_300_°C_per_s": "1.0e+13", "log10_rate_constant_per_s": {"rev-vdW-DF2": [0.5, 2.7, 4.3], "r²SCAN+rVV10": [-1.4, 1.2, 3.0], "optB88-vdW": [1.6, 3.7, 5.1], "RPBE": [1.0, 3.1, 4.6], "range": [3.0, 2.5, 2.1], "range_without_RPBE": [3.0, 2.5, 2.1]}}, "from_the_gas": {"about": "Of an ideal gas that is trapped at every collision, and then either leaves or takes this step, on 15 sites a nm².", "collisions_per_site_and_s_at_10_Pa": [9300.0, 8500.0, 7800.0], "log10_chance_per_collision": {"rev-vdW-DF2": [0.0, 0.0, 0.0], "r²SCAN+rVV10": [0.0, 0.0, 0.0], "optB88-vdW": [0.0, 0.0, 0.0], "RPBE": [-5.4, -5.5, -5.5], "range": [5.4, 5.5, 5.5], "range_without_RPBE": [0.0, 0.0, 0.0]}}}, "in_rev-vdW-DF2": {"apart": {"SiH3N(CH3)2*": "N to 1 Ni; Si to 2 Ni and 1 Si; H to 1 Ni (×2)", "N(CH3)2*": "N to 1 Ni and 1 Si", "SiH3*": "Si to 3 Ni; H to 1 Ni (×2)"}, "along_the_path": {"before": {"eV_against_the_top_on_the_structures_mesh": -0.58, "parting_N5–Si10_Å": 1.84, "bonded": "N to 1 Ni; Si to 2 Ni; H to 1 Ni"}, "top": {"eV_against_the_top_on_the_structures_mesh": 0.0, "parting_N5–Si10_Å": 2.17, "bonded": "N to 1 Ni and 1 Si; Si to 2 Ni; H to 1 Ni"}, "after": {"eV_against_the_top_on_the_structures_mesh": -0.42, "parting_N5–Si10_Å": 3.07, "bonded": "N to 1 Ni and 1 Si; Si to 2 Ni; H to 1 Ni"}}, "at_the_top": {"bonds_to_the_slab_Å": {"N5–Ni(s)": [2.15], "N5–Si(s)": [2.23], "Si10–Ni(s)": [2.27, 2.29], "H12–Ni(s)": [1.55]}, "own_bonds_Å": {"C1–N5": 1.48, "N5–C6": 1.48, "N5–Si10": 2.17, "Si10–H11": 1.49, "Si10–H12": 1.8, "Si10–H13": 1.49}, "bader_charge_e": -0.16, "bader_charges_e": {"C1": 0.29, "N5": -1.23, "C6": 0.29, "Si10": 2.07}, "work_function_eV": {"clean": 4.95, "with_it": 4.46}, "d_band_centre_of_the_bonded_atoms_when_clean_eV": -1.48, "largest_move_of_a_slab_atom_Å": 0.32, "wavenumbers_cm-1": "208i 78 87 153 227 230 272 284 298 303 360 407 446 507 754 814 864 891 929 1007 1075 1108 1111 1189 1382 1402 1417 1423 1433 1438 1702 2135 2147 2896 2897 2961 2963 3003 3005", "structure_Å": "C1 0.00 0.00 2.07; H2 -0.21 -0.20 3.13; H3 0.79 0.77 2.00; H4 0.37 -0.92 1.60; N5 -1.23 0.46 1.39; C6 -1.76 1.67 2.07; H7 -1.03 2.50 2.00; H8 -2.70 1.99 1.60; H9 -1.95 1.45 3.13; Si10 -2.70 -1.09 1.73; H11 -3.54 -0.20 2.59; H12 -3.94 -2.40 1.64; H13 -1.77 -1.88 2.59; Si(s) -0.50 1.24 -0.57; Ni(s) -2.08 -0.43 -0.37; Ni(s) -3.80 -2.25 0.11"}}, "doubts": ["Some of these results are doubtful; see the notes after them."], "notes_on_the_results": {"doubts": ["On PET-MAD the molecule broke as it landed in 17 of 112 tries, so it probably also has a faster way to split than this one."]}, "run_times": ["a search for a fragment's poses with the learned potential PET-MAD (85 atoms): 817 s on 16 vCPUs (AMD EPYC).", "a search for a step's saddles with the learned potential PET-MAD (85 atoms): 651 s on 16 vCPUs (AMD EPYC).", "rev-vdW-DF2 search for a saddle and its ends in our DFT code, with the learned potential PET-MAD choosing the steps (85 atoms): 761 s on 16 vCPUs (AMD EPYC).", "rev-vdW-DF2 relaxation of a slab in our DFT code (72 atoms): 23 s on 16 vCPUs (AMD EPYC).", "rev-vdW-DF2 single point on a slab in our DFT code, with a search for lower electronic states, 3 runs (72 to 85 atoms): 21 to 272 s each on 16 vCPUs (AMD EPYC).", "r²SCAN+rVV10 single point on a slab in our DFT code, with a search for lower electronic states, 2 runs (72 to 85 atoms): 89 to 126 s each on 16 vCPUs (AMD EPYC).", "optB88-vdW single point on a slab in our DFT code, with a search for lower electronic states, 2 runs (72 to 85 atoms): 32 to 43 s each on 16 vCPUs (AMD EPYC).", "RPBE single point on a slab in our DFT code, with a search for lower electronic states, 2 runs (72 to 85 atoms): 26 to 34 s each on 16 vCPUs (AMD EPYC).", "searches for saddles and their ends with a learned potential, and not DFT (85 atoms): 8 s on one shared H100.", "rev-vdW-DF2 force constants of an adsorbate by finite differences in our DFT code, 3 runs (85 atoms): 332 to 349 s each on 16 vCPUs (AMD EPYC)."]}